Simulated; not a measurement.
{"formula": "NaZnSbS3", "space_group": "P2_1/m", "property": "Bader charges", "method": {"name": "r²SCAN+rVV10, with Bader's analysis of the density", "program": "our DFT code", "known_error": "In our tests on over 100 crystals, our DFT code's and VASP's mean charges of an element differed by 0.01 e in the median, and by about 0.3 e at most, in perchlorates, where our DFT code's match a calculation with all the electrons."}, "notes": ["Sites are numbered by element in the order of the structure's list, and are given only where an element's atoms differ by 0.05 e or more.", "A Bader charge is not an oxidation state: in a salt it's usually smaller, and in an alloy it also counts how the atoms share the space.", "Our own script averages the atoms' charges, and gives any maximum of the density on a bond between two like atoms of a non-metal or metalloid to those atoms.", "The values leave out spin–orbit coupling.", "The remaining notes are on the crystal's structure and ground state.", "The gap in r²SCAN+rVV10 is typically 20 to 30% too narrow, by our tests."], "values": {"mean_charges_e": {"Na": 0.87, "Zn": 0.94, "Sb": 1.27, "S": -1.03}, "charges_of_unlike_sites_e": {"S1": -1.14, "S2": -1.01, "S3": -0.94}, "mean_basin_volumes_Å3": {"Na": 10.1, "Zn": 13.5, "Sb": 23.3, "S": 32.3}}, "structure": {"cell": {"a": 7.812, "b": 3.847, "c": 10.318, "beta": 98.09}, "sites": [["Na", "2e", 0.2537, 0.25, 0.2503], ["Zn", "2e", 0.6098, 0.25, 0.0888], ["Sb", "2e", 0.1487, 0.25, 0.6431], ["S", "2e", 0.5452, 0.25, 0.8582], ["S", "2e", 0.8396, 0.25, 0.5666], ["S", "2e", 0.8936, 0.25, 0.1874]], "relaxed_in": "r²SCAN+rVV10", "starting_structure": "a calculated one from the Alexandria database"}, "ground_state": {"method": "r²SCAN+rVV10", "program": "our DFT code", "energy_above_hull_meV_per_atom": 97, "magnetic_order": "none"}, "notes_on_the_results": {"notes": ["The basins leave out 6% of the cell, where the density is under 0.001 electrons per bohr³."]}, "run_times": {"this_property": ["Our DFT code, r²SCAN+rVV10 single point with Bader charges (12 atoms, 120 k-points): 34 s on 16 vCPUs (Intel Xeon)."]}}